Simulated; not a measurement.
{"formula": "LuPS4", "space_group": "P2_1/c", "property": "spin–orbit splittings at the band edges", "method": {"name": "r²SCAN with spin–orbit coupling", "program": "dft", "known_error": "In our tests on 11 semiconductors with no atom heavier than tellurium, r²SCAN's split-off energies were typically 5% under the measured ones (in Carrier and Wei, arXiv:cond-mat/0403409), while its gaps are usually too narrow, and its spin splittings have had only one test against measurement (Sakano et al., arXiv:1205.3005)."}, "notes": ["The bands, and so the gap, were made self-consistent with spin–orbit coupling, with no atom moved.", "The crystal has an inversion, which with time reversal keeps every level twofold, so no band's spins are split.", "The remaining notes are on the crystal's structure and ground state.", "The gap in r²SCAN+rVV10 is typically 20 to 30% too narrow, by our tests."], "structure": {"cell": {"a": 8.128, "b": 6.43, "c": 12.464, "beta": 122.48}, "sites": [["Lu", "4e", 0.0608, 0.1761, 0.1662], ["P", "4e", 0.2009, 0.2272, 0.4661], ["S", "4e", 0.0871, 0.7332, 0.5894], ["S", "4e", 0.2346, 0.5439, 0.8917], ["S", "4e", 0.2547, 0.0522, 0.8696], ["S", "4e", 0.3738, 0.2458, 0.6556]], "relaxed_in": "r²SCAN+rVV10", "starting_structure": "a measured one from the Crystallography Open Database"}, "values": {"r²SCAN_gap_without_the_coupling_eV": 2.44, "r²SCAN_gap_with_the_coupling_eV": 2.44, "valence_top_at": "Γ", "conduction_bottom_at": "Γ", "valence_spin_splitting_meV": 0, "valence_spin_splitting_coefficient_α_eV_Å": 0, "conduction_spin_splitting_meV": 0, "conduction_spin_splitting_coefficient_α_eV_Å": 0}, "ground_state": {"method": "r²SCAN+rVV10", "program": "dft", "energy_above_hull_meV_per_atom": 0, "magnetic_order": "none"}, "notes_on_the_results": {"notes": ["Without the coupling, neither edge is a threefold level that lies clear of the other bands, so no split-off energy is given."]}, "run_times": {"this_property": ["r²SCAN single point (24 atoms, 18 k-points): 14 s on 4 vCPUs (AMD EPYC).", "r²SCAN single point (24 atoms, 72 k-points): 12 s on 16 vCPUs (AMD EPYC).", "r²SCAN single point with band energies, 2 runs (24 atoms, 18 k-points): 7 s (bands at 11 k-points) and 20 s (bands at 53 k-points) on 16 vCPUs (AMD EPYC).", "r²SCAN+SOC single point with band energies (24 atoms, 18 k-points, with a search for the band edges over many further k-points): 26 s on 16 vCPUs (AMD EPYC).", "Together these used 18 vCPU-minutes."]}}